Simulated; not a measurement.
{"formula": "CaTi4Rh5", "space_group": "P4/mmm", "property": "relaxed structure and formation energy", "method": {"name": "r²SCAN", "program": "dft", "known_error": "On alloys and other crystals with few anions or none in our tests, it missed measured formation enthalpies by 0.05 eV per atom and volumes by 1.5% on average. Its competing phases and elements may have used any of our builds. Put on one zero, their energies agreed within 0.13 meV per atom in nine of ten, but about one magnetic run in fifty ended in another state."}, "notes": ["A learned potential took the relaxation's first steps, and DFT finished it. No distortion of lower symmetry was looked for, except any that an order of spins or orbitals brings, so the crystal may be unstable against one.", "The hull is built from a list of measured and predicted phases of these elements, in the same method. Most of those were relaxed by a learned potential and then loosely by DFT, which in a few left the potential's cell as it was.", "In our tests the cohesive energies of 22 transition metals missed by 0.4 eV per atom on average, and a compound carries its elements' errors in proportion.", "The states at the Fermi level are averaged over about 0.1 eV.", "A label such as Ti1 counts that element's sites, in the structure's order.", "The formation energy is relative to fcc Ca, ω-Ti (lower in r²SCAN than its usual form) and fcc Rh.", "Our list of phases has no other structure of this formula, so none was compared."], "values": {"formation_energy_eV_per_atom": -0.762, "energy_above_hull_meV_per_atom": 9, "cohesive_energy_eV_per_atom": 5.56, "band_gap_eV": 0.0, "states_at_fermi_level_per_eV_per_atom": 0.73, "unenhanced_sommerfeld_coefficient_mJ_per_K2_per_mol_of_atoms": 1.71, "density_g_per_cm3": 7.81, "volume_Å3_per_atom": 15.87, "magnetic_order": "none", "dimensions_of_bonding": 3, "is_polar": false, "nearest_neighbours_Å": {"Ti–Rh": 2.55, "Ca–Ca": 3.08}, "neighbours": {"Ca": "4 Ca at 3.08 Å and 8 Rh at 3.15 Å", "Ti1": "8 Rh (4 at 2.55 and 4 at 2.77 Å) and 5 Ti (4 at 3.08 and 1 at 3.21 Å)", "Ti2": "8 Rh (4 at 2.64 and 4 at 2.68 Å) and 6 Ti (4 at 3.08, 1 at 3.13 and 1 at 3.21 Å)", "Rh1": "8 Ti at 2.68 Å and 6 Rh (2 at 3.07 and 4 at 3.08 Å)", "Rh2": "4 Ti at 2.55 Å, 5 Rh (1 at 3.03 and 4 at 3.08 Å) and 4 Ca at 3.15 Å", "Rh3": "8 Ti (4 at 2.64 and 4 at 2.77 Å) and 6 Rh (1 at 3.03, 1 at 3.07 and 4 at 3.08 Å)"}, "shortest_distances_of_other_pairs_Å": {"Ca–Ti": 3.6}, "lowest_mixture_of_other_formulas": [{"formula": "CaTi2Rh3", "space_group": "P4/mmm", "share_of_atoms": 0.6, "formation_energy_eV_per_atom": -0.743, "structure_is_from": "Alexandria"}, {"formula": "TiRh", "space_group": "Cmcm", "share_of_atoms": 0.4, "formation_energy_eV_per_atom": -0.814, "structure_is_by_analogy": true}], "energy_above_that_mixture_meV_per_atom": 9}, "structure": {"cell": {"a": 3.078, "c": 16.749}, "sites": [["Ca", "1a", 0, 0, 0], ["Ti", "2g", 0, 0, 0.2147], ["Ti", "2g", 0, 0, 0.4065], ["Rh", "1d", 0.5, 0.5, 0.5], ["Rh", "2h", 0.5, 0.5, 0.136], ["Rh", "2h", 0.5, 0.5, 0.3169]], "relaxed_in": "r²SCAN", "before_relaxation": {"source": "a calculated one from the Alexandria database", "space_group": "P4/mmm", "cell": {"a": 3.107, "c": 16.711}, "sites": [["Ca", "1a", 0, 0, 0], ["Ti", "2g", 0, 0, 0.2158], ["Ti", "2g", 0, 0, 0.4069], ["Rh", "1d", 0.5, 0.5, 0.5], ["Rh", "2h", 0.5, 0.5, 0.135], ["Rh", "2h", 0.5, 0.5, 0.316]]}}, "notes_on_the_results": {"notes": ["The relaxed crystal is itself among the listed phases, one from Alexandria.", "No lower state came from starting with parallel or opposed spins."]}, "run_times": {"relaxation_and_ground_state": ["The learned potential PET-MAD, first guess at the structure, which DFT may not use (10 atoms): 11 s on 4 vCPUs (AMD EPYC).", "r²SCAN single point, 6 runs (10 atoms): from 10 s (256 k-points, light settings) to 24 s (256 k-points, spin-polarised, light settings) on 4 vCPUs (AMD EPYC), summing to 1.7 min.", "r²SCAN single point, 4 runs (20 atoms, 128 k-points, spin-polarised, light settings): 15 to 18 s each on 16 vCPUs (AMD EPYC), summing to 66 s.", "r²SCAN relaxation (10 atoms, 288 k-points, 5 steps): 11 s on 16 vCPUs (AMD EPYC).", "r²SCAN single point with band energies (10 atoms, 324 k-points, bands at 162 k-points): 13 s on 16 vCPUs (AMD EPYC).", "Together these used 32 vCPU-minutes."]}}